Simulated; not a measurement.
{"formula": "SbF3", "space_group": "Ama2", "property": "relaxed structure and ground state", "method": {"name": "MS2", "program": "VASP 6.6.1", "in_general": "The crystal is relaxed with density functional theory in VASP, a plane-wave PAW code, using MS2, a meta-GGA functional, with spin. DFT starts from a learned potential's guess (PET-MAD or PET-OMat) where that lies near the starting structure, and from the starting structure too where the guess goes far. A few collinear magnetic orders are tried wherever a moment survives, and the relaxation keeps the starting symmetry unless such an order lowers it. All this is at 0 K, for perfectly ordered crystals, without zero-point energy, spin–orbit coupling, a Hubbard U or long-range dispersion forces. VASP gives the energies, forces and stresses, and our own optimiser moves the atoms and the cell, with the stress corrected for the finite cutoff. In our tests, runs on one structure settled in states up to 0.17 eV per atom apart, and volumes were up to 8% too small."}, "values": {"volume_Å3_per_atom": 16.37, "density_g_per_cm3": 4.53, "formation_energy_eV_per_atom": -2.24, "band_gap_eV": 4.66, "least_direct_gap_eV": 5.03, "magnetic_order": "none"}, "structure": {"cell": {"a": 7.135, "b": 7.457, "c": 4.924}, "sites": [["Sb", "4b", 0.25, 0.2104, 0], ["F", "4b", 0.25, 0.4572, 0.1471], ["F", "8c", 0.0662, 0.2977, 0.7275]], "relaxed_in": "MS2", "starting_structure": "a measured one from the Crystallography Open Database", "before_relaxation": {"space_group": "Ama2", "cell": {"a": 7.26, "b": 7.46, "c": 4.95}, "sites": [["Sb", "4b", 0.25, 0.2138, 0], ["F", "4b", 0.25, 0.4474, 0.153], ["F", "8c", 0.0685, 0.294, 0.7398]]}}, "measured": ["Measured at an unlisted temperature: a = 7.260 Å, b = 7.460 Å and c = 4.950 Å (Journal of the Chemical Society A: Inorganic, Physical, Theoretical, page 2751, 1970; COD 1527327). The relaxed volume is 2.3% smaller. In the measured cell, the relaxed fractional coordinates put every atom within 0.08 Å of its measured place. One Sb atom's 3 nearest F in the measured crystal lie at a mean of 1.92 Å, and in the relaxed one the same atoms lie at a mean of 1.98 Å. Either the calculation or the measurement may be at fault, since published coordinates are often much less sure than the cell."], "notes_on_the_results": {"notes": ["Relaxed SbF₃: space group Ama2, 8 atoms in the primitive cell, 16.37 Å³ per atom, 4.53 g/cm³", "Neighbours: Sb has 6 F (3 at 1.98 to 1.99 and 3 at 2.52 to 2.57 Å) [SbF₃ trigonal pyramid]. F1 has 2 Sb at 1.98 and 2.57 Å (159° apart). F2 has 2 Sb at 1.99 and 2.52 Å (152° apart).", "The strongest bonds, judged by their lengths, form separate SbF₃ groups, and the shortest contact between those is Sb–F at 2.52 Å.", "Formation energy: −2.240 eV per atom, from rhombohedral Sb (space group R-3m) and F₂ molecules.", "Magnetism: no moments survive from a start with parallel spins.", "Band gap (MS2): 4.66 eV, indirect, from the zone-boundary point k = (0, 1, 0) to Γ. The least direct gap is 5.03 eV, at a point near k = (0.19, 0.81, 0). Here k is in the reciprocal axes of the conventional cell."]}, "run_times": {"this_calculation": ["VASP, MS2 single point (8 atoms, 48 k-points, spin-polarised, light settings): 1.8 min on 4 vCPUs (AMD EPYC).", "The learned potential PET-OMat, finite-difference Hessian to precondition DFT's relaxation, 2 runs (8 atoms): 9 to 10 s each on 4 vCPUs (AMD EPYC).", "VASP, MS2 relaxation (8 atoms, 48 k-points, 13 steps): 12 min on 4 vCPUs (AMD EPYC).", "VASP, MS2 relaxation (8 atoms, 144 k-points, 5 steps): 2.5 min on 16 vCPUs (Intel Xeon).", "VASP, MS2 single point with band energies (8 atoms, 96 k-points, bands at 96 k-points): 7.2 min on 4 vCPUs (AMD EPYC).", "Together these used 2.1 vCPU-hours."]}}